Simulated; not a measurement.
{"formula": "NaVSi2O6", "space_group": "C2/c", "property": "the elastic constants, and the bulk, shear and Young's moduli", "method": {"name": "small strains, starting from the crystal as relaxed in LDA", "program": "our DFT code", "run_in": "LDA", "as_run": ["Our DFT code strained the relaxed crystal, in LDA."], "in_general": "The cell is strained slightly along each independent direction, its atoms are relaxed, and the elastic constants are read from the stresses, in the ground state's own method and magnetic order. The moduli are Hill's means for a dense polycrystal at 0 K. They say how a perfect crystal gives at first, and nothing of when it yields or breaks. Our DFT code, VASP or ABINIT gives the forces and stresses, and our own scripts fit the constants to them. Outside our DFT code they also relax the atoms, and they correct VASP's stress for its cutoff.", "caveats": ["The ground state's runs didn't search the filling of the open d or f shell, so a state of lower energy, perhaps with a gap, may have been missed."]}, "notes": ["Our DFT code strained the relaxed crystal, in LDA."], "caution": "Some of these results are doubtful; see the notes after them.", "structure": {"cell": {"a": 9.614, "b": 8.599, "c": 5.193, "beta": 107.11}, "sites": [["Na", "4e", 0, 0.1981, 0.25], ["V", "4e", 0, 0.5872, 0.25], ["Si", "8f", 0.2066, 0.0942, 0.7644], ["O", "8f", 0.1162, 0.416, 0.1401], ["O", "8f", 0.1377, 0.2628, 0.692], ["O", "8f", 0.1449, 0.0108, 0.9908]], "relaxed_in": "LDA", "starting_structure": "a measured one from the Crystallography Open Database"}, "values": {"bulk_modulus_in_GPa": null, "shear_modulus_in_GPa": null, "Young's_modulus_in_GPa": null}, "notes_on_the_results": {"notes": ["Stiffness: no reliable result. A strained cell lies 0.9 meV per atom lower than it would if its stress were linear in the strain, so the stresses give no reliable elastic constants. That can happen where a strain lets an open shell's orbitals or spins settle into another state, or where the crystal is near an instability.", "A linear fit to the stresses all the same gives, in GPa, C₁₁ = 227, C₁₂ = 94.0, C₁₃ = 62.8, C₂₂ = 202, C₂₃ = 60.3, C₃₃ = 265, C₄₄ = 39.7, C₅₅ = 50.2, C₆₆ = 82.8, C₁₅ = 20.1, C₂₅ = 15.6, C₃₅ = 18.7, C₄₆ = 18.0 (atoms relaxed under strains of about 2%, x along a and y in the plane of a and b). Hill's mean of those gives a bulk modulus of 122 GPa and a shear modulus of 61.2 GPa. These numbers may be far off, and don't count as results."]}, "run_times": {"this_calculation": ["Our DFT code, LDA relaxation in a fixed cell for the elastic constants, 9 runs (20 atoms, 972 k-points, spin-polarised): from 88 s (3 steps) to 12 min (9 steps) on 16 vCPUs, summing to 49 min.", "Our DFT code, LDA single point for the elastic constants (20 atoms, 972 k-points, spin-polarised): 1.7 min on 16 vCPUs (Intel Xeon).", "Together these used 14 vCPU-hours."]}}